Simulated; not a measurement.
{"formula": "Ti8C3N4", "space_group": "C2/m", "property": "Bader charges", "method": {"name": "r²SCAN, with Bader's analysis of the density", "program": "our DFT code", "known_error": "In our tests on over 100 crystals, our DFT code's and VASP's mean charges of an element differed by 0.01 e in the median, and by about 0.3 e at most, in perchlorates, where our DFT code's match a calculation with all the electrons."}, "notes": ["Sites are numbered by element in the order of the structure's list, and are given only where an element's atoms differ by 0.05 e or more.", "A Bader charge is not an oxidation state: in a salt it's usually smaller, and in an alloy it also counts how the atoms share the space.", "Our own script averages the atoms' charges, and gives any maximum of the density on a bond between two like atoms of a non-metal or metalloid to those atoms.", "Electrons between the atoms, as in an electride, count as an atom's unless the density has a maximum there."], "values": {"mean_charges_e": {"Ti": 1.65, "C": -1.99, "N": -1.82}, "charges_of_unlike_sites_e": {"Ti1": 1.85, "Ti2": 1.59, "Ti3": 1.58, "Ti4": 1.6}, "mean_basin_volumes_Å3": {"Ti": 8.9, "C": 12.8, "N": 11.4}}, "structure": {"cell": {"a": 8.531, "b": 8.537, "c": 6.026, "beta": 134.93}, "sites": [["Ti", "4g", 0, 0.2479, 0], ["Ti", "4h", 0, 0.2576, 0.5], ["Ti", "4i", 0.2574, 0, 0.4991], ["Ti", "4i", 0.2585, 0, 0.0147], ["C", "2a", 0, 0, 0], ["C", "4e", 0.25, 0.25, 0], ["N", "2b", 0, 0.5, 0], ["N", "2d", 0, 0.5, 0.5], ["N", "4f", 0.25, 0.25, 0.5]], "relaxed_in": "r²SCAN", "starting_structure": "a calculated one from the Alexandria database"}, "ground_state": {"method": "r²SCAN", "program": "our DFT code", "energy_above_hull_meV_per_atom": 26, "magnetic_order": "none"}, "run_times": {"this_property": ["Our DFT code, r²SCAN single point with Bader charges (15 atoms, 8×8×8 k-mesh): 17 s on 16 vCPUs (AMD EPYC)."]}}